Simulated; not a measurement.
{"formula": "Ca4Sb2Te", "space_group": "I-42d", "property": "phonon spectrum", "method": {"name": "harmonic phonons by finite displacements in r²SCAN+rVV10", "program": "The DFT code for the forces and phonopy 4.13 for the interpolation, with our own scripts for the force constants and sums", "known_error": "In our tests of r²SCAN on insulators without moments, the highest optical frequency at Γ, without any longitudinal shift, was typically 1.3% from the measured one (91 crystals) and the entropy at 298 K 1.2% (62), with nine in ten within about 6 and 4%, but one soft polar mode was 30% too low."}, "notes": ["The force constants are from frozen waves at 4 distinct wavevectors, on a superlattice that is at least 16 Å across.", "The LO–TO splitting is from Born charges and ε∞ found by perturbation theory with r²SCAN.", "The sums over the modes are given whether or not the crystal survives to each temperature, and leave out anharmonicity and thermal expansion.", "An instability between the calculated wavevectors could be missed, as could a weak one to a uniform strain.", "The Debye temperature is that of a Debye spectrum with the same mean frequency, and can lie far from the usual one, which rests on the sound waves.", "The dispersion's lines are in the reciprocal axes of the conventional cell, and run from Γ up to the wave that doubles the primitive cell. A point with * is interpolated, which is least sure for the lowest branches, and can make a real mode imaginary. At ζ = 0 the longitudinal modes have their shift for that direction.", "Wavevectors q are in the reciprocal axes of the conventional cell.", "The values leave out spin–orbit coupling.", "The remaining notes are on the crystal's structure and ground state.", "The gap in r²SCAN+rVV10 is typically 20 to 30% too narrow, by our tests.", "With spin–orbit coupling a gap in r²SCAN+rVV10 is usually too narrow, so it needn't be nearer the real one than the gap without."], "values": {"has_imaginary_modes": false, "highest_frequency_cm-1": 225, "optical_frequencies_at_gamma_cm-1": [75, 75, 77, 78, 81, 82, 82, 89, 93, 94, 94, 96, 98, 100, 100, 133, 133, 133, 136, 139, 139, 144, 155, 155, 161, 161, 165, 167, 172, 173, 176, 176, 177, 189, 204, 205, 206, 206, 216], "frequencies_at_zone_boundary_cm-1": {"q = (1/2, 1/2, 0)": [51, 51, 64, 64, 78, 78, 80, 80, 88, 88, 90, 90, 93, 93, 97, 97, 102, 102, 126, 126, 133, 133, 136, 136, 145, 145, 158, 158, 163, 163, 172, 172, 175, 175, 191, 191, 199, 199, 202, 202, 218, 218], "q = (1/2, 0, 1/2)": [53, 53, 62, 64, 75, 79, 80, 81, 86, 86, 90, 92, 93, 93, 97, 98, 104, 107, 125, 131, 135, 135, 138, 138, 141, 144, 150, 151, 155, 160, 172, 173, 180, 183, 187, 189, 193, 198, 204, 206, 219, 223], "q = (0, 0, 1)": [58, 58, 65, 65, 69, 69, 71, 71, 73, 73, 76, 76, 103, 103, 104, 104, 111, 111, 138, 138, 142, 142, 145, 145, 153, 153, 156, 156, 165, 165, 165, 165, 169, 169, 170, 170, 200, 200, 206, 206, 208, 208]}, "dispersion_cm-1": {"(ζ, 0, 0)": {"ζ = 0": [0, 0, 0, 75, 75, 77, 78, 81, 82, 82, 89, 93, 94, 94, 96, 98, 100, 102, 133, 133, 134, 136, 139, 142, 144, 155, 159, 161, 165, 167, 172, 173, 176, 176, 177, 189, 203, 204, 205, 206, 210, 216], "ζ = 1/2*": [38, 40, 66, 67, 72, 74, 79, 81, 82, 84, 84, 90, 91, 95, 97, 100, 104, 106, 125, 132, 134, 138, 140, 141, 147, 154, 158, 159, 165, 167, 168, 173, 175, 177, 182, 185, 187, 198, 202, 204, 216, 220], "ζ = 1": [58, 58, 65, 65, 69, 69, 71, 71, 73, 73, 76, 76, 103, 103, 104, 104, 111, 111, 138, 138, 142, 142, 145, 145, 153, 153, 156, 156, 165, 165, 165, 165, 169, 169, 170, 170, 200, 200, 206, 206, 208, 208]}, "(ζ, ζ, 0)": {"ζ = 0": [0, 0, 0, 75, 75, 77, 78, 81, 82, 82, 89, 93, 94, 94, 96, 98, 100, 102, 133, 133, 134, 136, 139, 142, 144, 155, 159, 161, 165, 167, 172, 173, 176, 176, 177, 189, 203, 204, 205, 206, 210, 216], "ζ = 1/4*": [29, 33, 51, 68, 76, 76, 79, 82, 83, 87, 87, 89, 93, 95, 98, 99, 100, 104, 125, 131, 135, 135, 139, 142, 143, 150, 157, 157, 165, 167, 170, 172, 176, 179, 185, 189, 197, 200, 203, 205, 217, 217], "ζ = 1/2": [51, 51, 64, 64, 78, 78, 80, 80, 88, 88, 90, 90, 93, 93, 97, 97, 102, 102, 126, 126, 133, 133, 136, 136, 145, 145, 158, 158, 163, 163, 172, 172, 175, 175, 191, 191, 199, 199, 202, 202, 218, 218]}, "(0, 0, ζ)": {"ζ = 0": [0, 0, 0, 75, 75, 77, 80, 81, 82, 82, 89, 94, 94, 95, 96, 98, 100, 100, 133, 133, 134, 136, 139, 139, 144, 155, 155, 161, 161, 167, 172, 173, 176, 176, 177, 189, 204, 205, 206, 206, 216, 216], "ζ = 1/2*": [41, 41, 69, 69, 70, 70, 75, 80, 83, 86, 86, 88, 88, 98, 99, 99, 107, 109, 133, 134, 134, 137, 140, 140, 144, 149, 149, 156, 158, 158, 164, 176, 180, 181, 181, 186, 191, 197, 205, 205, 217, 225], "ζ = 1": [58, 58, 65, 65, 69, 69, 71, 71, 73, 73, 76, 76, 103, 103, 104, 104, 111, 111, 138, 138, 142, 142, 145, 145, 153, 153, 156, 156, 165, 165, 165, 165, 169, 169, 170, 170, 200, 200, 206, 206, 208, 208]}}, "density_of_states": {"bin_width_cm-1": 20, "percent_of_modes": [0, 1, 4, 13, 18, 7, 12, 15, 10, 11, 9, 1]}, "mean_frequency_cm-1": 131, "mean_frequency_by_element_cm-1": {"Ca": 156, "Sb": 102, "Te": 88}, "debye_temperature_of_the_mean_frequency_K": 252, "widest_gap_cm-1": 13, "branch_groups": [{"branches": 18, "range_cm-1": [0, 111], "kinetic_energy_percent": {"Sb": 52, "Te": 28, "Ca": 20}}, {"branches": 24, "range_cm-1": [124, 225], "kinetic_energy_percent": {"Ca": 85, "Sb": 11}}], "zero_point_energy_meV_per_atom": 24.4, "vibrational_free_energy_meV_per_atom": {"50 K": 24, "100 K": 19, "200 K": -5, "298 K": -40, "600 K": -191, "1000 K": -452}, "vibrational_entropy_J_per_K_mol_atoms": {"50 K": 4.9, "100 K": 14.8, "200 K": 29.4, "298 K": 38.8, "600 K": 55.9, "1000 K": 68.6}, "isochoric_heat_capacity_J_per_K_mol_atoms": {"50 K": 9.8, "100 K": 18.4, "200 K": 23.0, "298 K": 24.0, "600 K": 24.7, "1000 K": 24.9}, "isochoric_specific_heat_at_298_K_J_per_g_K": 0.316, "mean_on_site_force_constant_N_per_m": {"Ca": 62, "Sb": 85, "Te": 65}, "rms_displacement_along_one_axis_at_298_K_Å": {"Ca": 0.109, "Sb": 0.095, "Te": 0.102}, "rms_displacement_along_one_axis_at_0_K_Å": {"Ca": 0.055, "Sb": 0.039, "Te": 0.041}, "rms_displacement_by_axis_at_298_K_Å": {"Ca": {"c": 0.11, "perpendicular to c": 0.109}, "Sb": {"c": 0.093, "perpendicular to c": 0.096}, "Te": {"c": 0.109, "perpendicular to c": 0.099}}}, "structure": {"cell": {"a": 9.439, "c": 9.434}, "sites": [["Ca", "16e", 0.0753, 0.1745, 0.3075], ["Sb", "8d", 0.3686, 0.25, 0.125], ["Te", "4a", 0, 0, 0]], "relaxed_in": "r²SCAN+rVV10", "starting_structure": "a calculated one from the Alexandria database"}, "ground_state": {"method": "r²SCAN+rVV10", "program": "dft", "energy_above_hull_meV_per_atom": 0, "magnetic_order": "none"}, "notes_on_the_results": {"notes": ["The optical frequencies at Γ are without the shift of the longitudinal modes, which takes none above the highest.", "The zone's boundary is listed only where a wave doubles the cell. The softest mode there has 39% of its kinetic energy on Sb, 34% on Te and 27% on Ca, and moves the atoms mostly along c. Te moves furthest."]}, "run_times": {"this_property": ["r²SCAN+rVV10 single point (14 atoms, 4×4×4 k-mesh): 23 s on 4 vCPUs (AMD EPYC).", "r²SCAN+rVV10 single point, 52 runs: from 9 s (14 atoms, 4×4×4 k-mesh) to 47 s (28 atoms, 32 k-points) on 16 vCPUs, summing to 24 min.", "r²SCAN DFPT permittivity and Born charges with their ground state (14 atoms, 32 k-points, further k-points of its own for the field's response): 23 s on 16 vCPUs (AMD EPYC).", "phonopy, phonon spectrum and thermal properties from given force constants (14 atoms): 3 s on 4 vCPUs (Intel Xeon).", "phonopy, phonon density of states from given force constants (14 atoms): 1 s on 4 vCPUs (Intel Xeon).", "phonopy, phonon dispersion from given force constants (14 atoms): 1 s on 4 vCPUs (Intel Xeon).", "Together these used 6.5 vCPU-hours."]}}